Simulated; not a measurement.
{"formula": "B4CO4", "space_group": "I-4", "property": "spin–orbit splittings at the band edges", "method": {"name": "r²SCAN with spin–orbit coupling", "program": "dft", "known_error": "In our tests on 11 semiconductors with no atom heavier than tellurium, r²SCAN's split-off energies were typically 5% under the measured ones (in Carrier and Wei, arXiv:cond-mat/0403409), while its gaps are usually too narrow, and its spin splittings have had only one test against measurement (Sakano et al., arXiv:1205.3005)."}, "notes": ["The bands, and so the gap, were made self-consistent with spin–orbit coupling, with no atom moved.", "Coordinates of k are in the reciprocal axes of the conventional cell.", "The remaining notes are on the crystal's structure and ground state.", "The gap in r²SCAN is typically 20 to 30% too narrow, by our tests."], "structure": {"cell": {"a": 5.7, "c": 3.69}, "sites": [["B", "8g", 0.1027, 0.1958, 0.2498], ["C", "2a", 0, 0, 0], ["O", "8g", 0.1113, 0.7163, 0.4609]], "relaxed_in": "r²SCAN", "starting_structure": "a calculated one from the Open Quantum Materials Database"}, "values": {"r²SCAN_gap_without_the_coupling_eV": 6.12, "r²SCAN_gap_with_the_coupling_eV": 6.12, "valence_top_at": "Γ", "conduction_bottom_at": "zone-boundary point k = (0.5, 0.5, 0)", "valence_spin_splitting_meV": 0, "valence_spin_splitting_coefficient_α_eV_Å": "under 0.05", "conduction_spin_splitting_meV": 0, "conduction_spin_splitting_coefficient_α_eV_Å": "under 0.05"}, "ground_state": {"method": "r²SCAN", "program": "dft", "energy_above_hull_meV_per_atom": 77, "magnetic_order": "none"}, "notes_on_the_results": {"notes": ["Without the coupling, neither edge is a threefold level that lies clear of the other bands, so no split-off energy is given.", "Spins at the valence edge: the band's two branches lie within 1 meV of each other. Near Γ they have no splitting that is linear in k, or one with a coefficient under 0.05 eV Å. The fit gives about 0.022, which is too small to be resolved here.", "Spins at the conduction edge: the band's two branches lie within 1 meV of each other. Near the zone-boundary point k = (0.5, 0.5, 0) they have no splitting that is linear in k, or one with a coefficient under 0.05 eV Å."]}, "run_times": {"this_property": ["r²SCAN+SOC single point with band energies (9 atoms, 160 k-points, with a search for the band edges over many further k-points): 14 s on 16 vCPUs (Intel Xeon)."]}}